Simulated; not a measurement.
{"material": "CuAl on Si(110)", "family": "metallic compounds on silicon and germanium", "design": {"semiconductor": "Si", "face": "(110)", "contact": "CuAl"}, "name": "CuAl on Si(110)", "semiconductor": "Si", "semiconductor_face": "(110)", "contact": "CuAl", "contact_structure": "relaxed from COD 9017528", "contact_space_group": "C2/m", "spin": "none, so any magnetic order is left out", "terminating_element": null, "segregated_element": null, "method": "Periodic cells of alternating semiconductor and contact, each with two interfaces and its own orientation of the contact, which takes the strain. The learned potential PET-MAD chose each cell's endings and arrangement. Our DFT code then relaxed all but the semiconductor's middle in r²SCAN (PAW, 480 eV). A barrier joins r²SCAN's Fermi level to the bulk's HSE06 band edges through the electrostatic potential in that middle, with spin–orbit coupling in the valence edge. It and the interface energy are means of the cell's two interfaces. The interface energy is against the bulk semiconductor and the strained contact, whose strain energy is the learned potential's, at the chemical potentials given, which are in the middle of any range that is left free, and against the pure element for any added atoms. That with no reservoir has each cell at the potentials that favour it least, of those that the two crystals allow. A relaxation has settled once its forces are under 0.12 eV/Å and the next step promises under 0.03 eV, or once they are under 0.35 eV/Å and two steps have gained under 0.03 eV.", "check_against_measurements": {"summary": "This method failed its comparison with measurements on such contacts. Against published barriers of 12 compound contacts on Si and Ge, half of them sputtered nitrides and most with one reading, it was 0.30 eV off (root mean square). The difference between two contacts was 0.36 eV off, which is worse than the 0.26 eV of predicting none, and had the right sign in only 7 of 18 pairs that differ by 0.2 eV or more. Three of the nitrides, including the worst miss, had an amorphous layer at the interface, which the calculation lacks, but it fails without them too. SiGe and interface energies are unchecked. So these values are this method's, and aren't known to be a real contact's.", "properties": {}}, "notes": ["every interface is clean and at 0 K; the search lets the outer 3 to 4 Å of each crystal mix, which for a reactive metal can take up most or all of the contact, as that may be only 11 Å thick", "the search is short and can miss the lowest arrangement, and the barriers have no image lowering or band bending", "the k-mesh is shifted to leave out the zone's centre, so states at a band's very edge aren't sampled; a negative barrier means that the Fermi level lies in the band, and its size is rough", "VASP supplied the band edges' small steps from the k-mesh to the true extrema, and the spin–orbit shift"], "electron_barrier_eV": 0.63, "hole_barrier_eV": 0.49, "hse06_band_gap_eV": 1.12, "interface_energy_J_per_m2": 1.22, "interface_energy_with_no_reservoir_J_per_m2": 1.25, "values_are": "means over the cells", "cells_without_a_result": 0, "barrier_standard_error_eV": 0.07, "barrier_standard_error_is": "from the 0.14 eV by which such a contact's cells usually scatter", "chemical_potentials_against_the_elements_eV": {"Si": 0.0, "Cu": -0.24, "Al": -0.24}, "cells": [{"contact_face": "(110)", "contact_strains_percent": [1.5, -5.6], "area_angstrom2": 104.6, "formula": "Al60Cu60Si134", "electron_barrier_eV": 0.61, "hole_barrier_eV": 0.51, "interface_energy_J_per_m2": 1.2, "rough_electron_barriers_at_the_semiconductors_upper_and_lower_faces_from_the_field_in_its_middle_eV": [0.51, 0.72], "k_mesh": [4, 2, 1], "largest_force_eV_per_angstrom": 0.066, "relaxation_settled": true, "thickest_mixed_layer_angstrom": 0.1, "contact_atoms": 120, "contact_atoms_over_3.6_angstrom_from_the_semiconductors": 80, "structure_from_the_learned_potential": {"lattice_angstrom": [[-3.846, 5.44, 0.0], [-11.539, -10.879, 0.0], [-4.369, -2.975, 41.266]], "species": ["Al", "Al", "Al", "Cu", "Cu", "Cu", "Cu", "Cu", "Cu", "Cu", "Al", "Cu", "Cu", "Al", "Al", "Cu", "Cu", "Cu", "Al", "Al", "Al", "Al", "Al", "Al", "Si", "Al", "Al", "Si", "Si", "Si", "Si", "Si", "Si", "Si", "Si", "Si", "Si", "Si", "Si", "Si", "Si", "Si", "Si", "Si", "Si", "Si", "Si", "Si", "Si", "Si", "Si", "Si", "Si", "Si", "Si", "Si", "Si", "Si", "Si", "Si", "Si", "Si", "Si", "Si", "Si", "Si", "Si", "Si", "Si", "Si", "Si", "Si", "Si", "Si", "Si", "Si", "Si", "Si", "Si", "Si", "Si", "Si", "Si", "Si", "Si", "Si", "Si", "Si", "Si", "Si", "Si", "Si", "Si", "Si", "Si", "Si", "Si", "Si", "Si", "Si", "Si", "Si", "Si", "Si", "Si", "Si", "Si", "Si", "Si", "Si", "Si", "Si", "Si", "Si", "Si", "Si", "Si", "Si", "Si", "Si", "Si", "Si", "Si", "Si", "Si", "Si", "Si", "Si", "Si", "Si", "Si", "Si", "Si", "Si", "Si", "Si", "Si", "Si", "Si", "Si", "Si", "Si", "Si", "Si", "Si", "Si", "Si", "Si", "Si", "Si", "Si", "Si", "Si", "Si", "Si", "Si", "Si", "Si", "Si", "Si", "Al", "Cu", "Cu", "Cu", "Cu", "Al", "Cu", "Al", "Cu", "Cu", "Al", "Cu", "Cu", "Cu", "Cu", "Cu", "Al", "Al", "Al", "Cu", "Cu", "Cu", "Al", "Al", "Al", "Al", "Al", "Al", "Al", "Al", "Al", "Cu", "Cu", "Cu", "Al", "Al", "Al", "Cu", "Cu", "Cu", "Cu", "Cu", "Cu", "Cu", "Cu", "Cu", "Al", "Al", "Al", "Cu", "Cu", "Cu", "Al", "Al", "Al", "Al", "Al", "Al", "Al", "Al", "Al", "Cu", "Cu", "Cu", "Al", "Al", "Al", "Cu", "Cu", "Cu", "Cu", "Cu", "Cu", "Cu", "Cu", "Cu", "Al", "Al", "Al", "Cu", "Cu", "Cu", "Al", "Al", "Al", "Al", "Al", "Al", "Al", "Al", "Al", "Cu", "Cu", "Cu"], "cartesian_positions_angstrom": [[-5.247, 0.14, -16.716], [-7.799, -5.422, -16.671], [-14.209, -5.339, -16.61], [-9.903, -1.685, -16.365], [-3.555, -1.576, -16.245], [-12.46, -7.039, -16.104], [-5.334, 2.479, -15.94], [-7.827, -3.087, -15.856], [-10.424, -8.457, -15.745], [-5.681, -4.434, -15.728], [-7.704, -0.66, -15.74], [-12.037, -4.381, -15.406], [-3.221, 1.048, -15.418], [-10.214, -6.053, -15.366], [-1.348, -0.6, -15.373], [-5.754, -1.931, -15.039], [-8.199, -7.367, -14.965], [-3.134, 3.542, -14.932], [-7.52, 1.945, -14.58], [-9.821, -3.531, -14.228], [-12.776, -9.014, -14.034], [-9.942, -0.837, -14.021], [-4.02, -0.695, -13.824], [-12.628, -6.126, -13.761], [-9.802, -9.223, -13.644], [-4.932, 1.799, -13.639], [-6.709, -3.73, -13.594], [-6.617, -0.218, -13.496], [-8.431, -5.574, -13.4], [-3.651, 5.22, -13.346], [-9.64, -2.514, -11.828], [-11.6, -6.765, -11.588], [-1.853, 2.608, -11.596], [-9.691, -8.146, -11.543], [-7.59, -1.249, -11.576], [-3.769, -1.516, -11.548], [-5.788, -2.79, -11.498], [-7.825, -6.74, -11.468], [-5.622, 2.696, -11.475], [-3.734, 4.044, -11.348], [-9.637, -3.941, -9.784], [-11.532, -5.363, -9.699], [-1.9, 1.292, -9.639], [-3.805, -0.091, -9.649], [-13.473, -4.053, -9.612], [-5.694, 1.306, -9.602], [-7.762, -5.364, -9.586], [-7.678, 0.037, -9.613], [-5.789, -4.099, -9.578], [-15.34, -5.439, -9.504], [-11.531, -6.754, -7.752], [-9.639, -2.676, -7.766], [-13.433, -8.172, -7.728], [-5.738, 2.683, -7.681], [-9.619, -8.126, -7.696], [-7.718, -6.752, -7.685], [-7.688, -1.354, -7.709], [-3.819, -1.399, -7.693], [-5.769, -2.722, -7.675], [-3.821, 4.049, -7.635], [-9.627, -4.05, -5.811], [-5.769, -4.081, -5.759], [-5.758, 1.339, -5.758], [-1.905, 1.364, -5.781], [-13.459, -4.067, -5.778], [-7.694, -0.005, -5.773], [-3.827, -0.011, -5.78], [-3.834, 5.441, -5.75], [-11.539, -5.434, -5.789], [-7.706, -5.418, -5.757], [-7.693, -1.36, -3.846], [-3.846, -1.36, -3.846], [-3.846, 4.08, -3.846], [-11.539, -6.8, -3.846], [-7.693, -6.8, -3.846], [-5.77, 2.72, -3.846], [-1.923, 2.72, -3.846], [-9.616, -8.159, -3.846], [-9.616, -2.72, -3.846], [-5.77, -2.72, -3.846], [-5.77, 1.36, -1.923], [-1.923, 1.36, -1.923], [-13.462, -4.08, -1.923], [-9.616, -4.08, -1.923], [-5.77, -4.08, -1.923], [-3.846, 5.44, -1.923], [-11.539, -5.44, -1.923], [-7.693, -5.44, -1.923], [-7.693, 0.0, -1.923], [-3.846, 0.0, -1.923], [-3.846, 4.08, 0.0], [-11.539, -6.8, 0.0], [-7.693, -6.8, 0.0], [-7.693, -1.36, 0.0], [-3.846, -1.36, 0.0], [-9.616, -8.159, 0.0], [-9.616, -2.72, 0.0], [-5.77, -2.72, 0.0], [-5.77, 2.72, 0.0], [-1.923, 2.72, 0.0], [-13.462, -4.08, 1.923], [-9.616, -4.08, 1.923], [-5.77, -4.08, 1.923], [-5.77, 1.36, 1.923], [-1.923, 1.36, 1.923], [-7.693, -5.44, 1.923], [-7.693, 0.0, 1.923], [-3.846, 0.0, 1.923], [-3.846, 5.44, 1.923], [-11.539, -5.44, 1.923], [-7.693, -6.8, 3.846], [-7.693, -1.36, 3.846], [-3.846, -1.36, 3.846], [-3.846, 4.08, 3.846], [-11.539, -6.8, 3.846], [-5.77, -2.72, 3.846], [-5.77, 2.72, 3.846], [-13.462, -8.159, 3.846], [-9.616, -8.159, 3.846], [-9.616, -2.72, 3.846], [-5.762, -4.063, 5.839], [-5.797, 1.355, 5.775], [-1.947, 1.337, 5.716], [-13.459, -4.073, 5.78], [-9.594, -4.086, 5.755], [-3.88, -0.02, 5.81], [-3.859, 5.46, 5.729], [-11.523, -5.422, 5.76], [-7.676, -5.451, 5.785], [-7.702, -0.018, 5.785], [-13.454, -8.071, 7.514], [-3.886, 4.048, 7.589], [-7.695, -1.388, 7.71], [-9.599, -2.755, 7.684], [-7.671, -6.832, 7.703], [-5.819, 2.721, 7.7], [-11.518, -6.77, 7.683], [-9.619, -8.17, 7.724], [-3.881, -1.342, 7.799], [-5.779, -2.758, 7.862], [-1.884, 1.452, 9.355], [-0.054, 0.004, 9.435], [-9.589, -4.168, 9.575], [-5.843, 1.374, 9.635], [-7.697, -0.067, 9.657], [-3.82, 0.15, 9.672], [-7.674, -5.534, 9.666], [-13.516, -4.122, 9.648], [-11.565, -5.435, 9.64], [-5.782, -4.133, 9.873], [-13.106, -8.262, 11.322], [-4.552, 4.52, 11.457], [-7.752, -7.06, 11.466], [-9.546, -2.857, 11.501], [-7.654, -1.412, 11.615], [-6.057, 2.594, 11.639], [-9.703, -8.35, 11.658], [-11.383, -6.635, 11.686], [-3.19, -0.577, 11.837], [-6.006, -3.227, 12.186], [-3.659, 2.37, 12.555], [-7.831, 0.642, 12.888], [-1.508, 0.774, 12.892], [-10.428, -4.696, 12.908], [-3.992, -2.313, 13.277], [-5.804, -0.655, 13.317], [-12.937, -7.551, 13.556], [-8.4, -5.876, 13.562], [-8.218, -3.456, 13.544], [-10.459, -2.144, 13.562], [-14.88, -5.928, 13.638], [-10.807, -8.969, 13.704], [-5.715, 1.762, 13.82], [-12.625, -4.954, 14.165], [-3.633, 0.379, 14.155], [-6.178, -4.88, 14.135], [-10.834, -6.628, 14.566], [-8.33, -1.194, 14.582], [-1.932, -1.344, 14.693], [-8.802, -7.985, 14.884], [-6.26, -2.521, 14.868], [-3.647, 2.858, 14.95], [-10.314, -3.933, 15.265], [-1.287, 1.433, 15.283], [-7.732, 1.482, 15.3], [-4.469, -1.307, 15.773], [-10.863, -1.251, 15.79], [-13.375, -6.746, 15.833], [-7.63, -4.062, 16.139], [-10.156, -9.516, 16.194], [-5.043, 1.346, 16.228], [-9.08, -0.031, 16.751], [-11.641, -5.469, 16.74], [-2.698, -0.064, 16.745], [-7.056, -1.335, 17.066], [-9.624, -6.783, 17.092], [-4.49, 4.085, 17.129], [-5.322, -3.038, 17.286], [-11.729, -3.028, 17.301], [-2.756, 2.375, 17.304], [-12.157, -9.838, 17.665], [-7.025, 1.043, 17.699], [-9.582, -4.369, 17.632], [-13.862, -5.76, 18.096], [-4.894, -0.327, 18.094], [-7.451, -5.731, 18.069], [-12.139, -7.469, 18.333], [-3.173, -2.033, 18.357], [-9.575, -2.005, 18.324], [-10.099, -8.759, 18.655], [-4.975, 2.116, 18.683], [-7.526, -3.292, 18.633], [-11.584, -4.739, 19.133], [-2.625, 0.68, 19.169], [-5.174, -4.72, 19.16], [-8.319, -7.498, 19.577], [-3.192, 3.344, 19.608], [-5.756, -2.06, 19.612], [-8.89, -4.815, 20.015], [-11.474, -10.312, 20.037], [-6.324, 0.597, 20.076], [-10.384, -0.807, 20.515], [-12.954, -6.288, 20.526], [-3.984, -0.835, 20.59], [-8.336, -2.093, 20.852], [-10.911, -7.57, 20.83], [-5.784, 3.305, 20.887], [-6.611, -3.797, 21.122], [-13.036, -3.848, 21.061], [-4.056, 1.606, 21.163], [-1.936, 0.226, 21.559], [-8.323, 0.266, 21.537], [-10.896, -5.188, 21.489], [-3.632, 4.303, 21.916], [-6.19, -1.087, 21.947], [-8.75, -6.514, 21.842], [-1.885, 2.624, 22.117], [-4.463, -2.792, 22.176], [-10.866, -2.792, 22.055], [-11.407, -9.576, 22.425], [-6.267, 1.355, 22.502], [-8.812, -4.068, 22.43], [-12.888, -5.544, 22.959], [-3.931, -0.092, 23.075], [-6.488, -5.482, 22.953], [-9.66, -8.278, 23.284], [-4.488, 2.575, 23.476], [-7.058, -2.823, 23.446], [-10.206, -5.579, 23.832], [-1.22, -0.214, 23.926], [-7.634, -0.159, 23.94], [-7.878, -7.004, 24.211], [-2.688, 3.807, 24.386], [-5.327, -1.558, 24.48]]}, "structure_relaxed_in_r2scan": {"lattice_angstrom": [[-3.846, 5.44, 0.0], [-11.539, -10.879, 0.0], [-4.405, -2.971, 41.332]], "species": ["Al", "Al", "Al", "Cu", "Cu", "Cu", "Cu", "Cu", "Cu", "Cu", "Al", "Cu", "Cu", "Al", "Al", "Cu", "Cu", "Cu", "Al", "Al", "Al", "Al", "Al", "Al", "Si", "Al", "Al", "Si", "Si", "Si", "Si", "Si", "Si", "Si", "Si", "Si", "Si", "Si", "Si", "Si", "Si", "Si", "Si", "Si", "Si", "Si", "Si", "Si", "Si", "Si", "Si", "Si", "Si", "Si", "Si", "Si", "Si", "Si", "Si", "Si", "Si", "Si", "Si", "Si", "Si", "Si", "Si", "Si", "Si", "Si", "Si", "Si", "Si", "Si", "Si", "Si", "Si", "Si", "Si", "Si", "Si", "Si", "Si", "Si", "Si", "Si", "Si", "Si", "Si", "Si", "Si", "Si", "Si", "Si", "Si", "Si", "Si", "Si", "Si", "Si", "Si", "Si", "Si", "Si", "Si", "Si", "Si", "Si", "Si", "Si", "Si", "Si", "Si", "Si", "Si", "Si", "Si", "Si", "Si", "Si", "Si", "Si", "Si", "Si", "Si", "Si", "Si", "Si", "Si", "Si", "Si", "Si", "Si", "Si", "Si", "Si", "Si", "Si", "Si", "Si", "Si", "Si", "Si", "Si", "Si", "Si", "Si", "Si", "Si", "Si", "Si", "Si", "Si", "Si", "Si", "Si", "Si", "Si", "Si", "Si", "Al", "Cu", "Cu", "Cu", "Cu", "Al", "Cu", "Al", "Cu", "Cu", "Al", "Cu", "Cu", "Cu", "Cu", "Cu", "Al", "Al", "Al", "Cu", "Cu", "Cu", "Al", "Al", "Al", "Al", "Al", "Al", "Al", "Al", "Al", "Cu", "Cu", "Cu", "Al", "Al", "Al", "Cu", "Cu", "Cu", "Cu", "Cu", "Cu", "Cu", "Cu", "Cu", "Al", "Al", "Al", "Cu", "Cu", "Cu", "Al", "Al", "Al", "Al", "Al", "Al", "Al", "Al", "Al", "Cu", "Cu", "Cu", "Al", "Al", "Al", "Cu", "Cu", "Cu", "Cu", "Cu", "Cu", "Cu", "Cu", "Cu", "Al", "Al", "Al", "Cu", "Cu", "Cu", "Al", "Al", "Al", "Al", "Al", "Al", "Al", "Al", "Al", "Cu", "Cu", "Cu"], "cartesian_positions_angstrom": [[-5.226, 0.134, -16.774], [-7.781, -5.433, -16.719], [-14.203, -5.366, -16.641], [-9.875, -1.69, -16.378], [-3.524, -1.563, -16.261], [-12.432, -7.043, -16.108], [-5.295, 2.483, -15.973], [-7.795, -3.094, -15.896], [-10.361, -8.464, -15.8], [-5.663, -4.43, -15.762], [-7.689, -0.659, -15.733], [-12.037, -4.402, -15.436], [-3.221, 1.035, -15.451], [-10.204, -6.054, -15.357], [-1.324, -0.587, -15.375], [-5.738, -1.948, -15.053], [-8.193, -7.372, -15.001], [-3.127, 3.539, -14.936], [-7.494, 1.945, -14.613], [-9.78, -3.541, -14.226], [-12.92, -9.081, -13.914], [-9.971, -0.841, -14.063], [-4.049, -0.675, -13.822], [-12.639, -6.124, -13.756], [-9.782, -9.218, -13.655], [-4.92, 1.846, -13.648], [-6.684, -3.759, -13.601], [-6.611, -0.175, -13.486], [-8.463, -5.596, -13.378], [-3.658, 5.252, -13.328], [-9.657, -2.503, -11.799], [-11.612, -6.778, -11.579], [-1.866, 2.595, -11.526], [-9.705, -8.17, -11.536], [-7.59, -1.24, -11.567], [-3.781, -1.52, -11.549], [-5.8, -2.799, -11.499], [-7.852, -6.743, -11.438], [-5.62, 2.702, -11.47], [-3.733, 4.052, -11.33], [-9.658, -3.939, -9.768], [-11.543, -5.371, -9.69], [-1.915, 1.272, -9.6], [-3.822, -0.104, -9.641], [-13.484, -4.06, -9.6], [-5.698, 1.31, -9.599], [-7.771, -5.356, -9.575], [-7.679, 0.042, -9.606], [-5.794, -4.097, -9.572], [-15.343, -5.446, -9.48], [-11.538, -6.758, -7.748], [-9.644, -2.666, -7.762], [-13.44, -8.178, -7.715], [-5.743, 2.676, -7.68], [-9.62, -8.125, -7.697], [-7.727, -6.746, -7.677], [-7.691, -1.35, -7.706], [-3.826, -1.406, -7.691], [-5.774, -2.724, -7.672], [-3.829, 4.041, -7.624], [-9.634, -4.048, -5.812], [-5.773, -4.08, -5.758], [-5.76, 1.339, -5.756], [-1.907, 1.362, -5.774], [-13.465, -4.066, -5.778], [-7.695, -0.005, -5.77], [-3.827, -0.013, -5.78], [-3.835, 5.438, -5.746], [-11.544, -5.435, -5.788], [-7.708, -5.415, -5.753], [-7.693, -1.36, -3.846], [-3.846, -1.36, -3.846], [-3.846, 4.08, -3.846], [-11.539, -6.8, -3.846], [-7.693, -6.8, -3.846], [-5.77, 2.72, -3.846], [-1.923, 2.72, -3.846], [-9.616, -8.159, -3.846], [-9.616, -2.72, -3.846], [-5.77, -2.72, -3.846], [-5.77, 1.36, -1.923], [-1.923, 1.36, -1.923], [-13.462, -4.08, -1.923], [-9.616, -4.08, -1.923], [-5.77, -4.08, -1.923], [-3.846, 5.44, -1.923], [-11.539, -5.44, -1.923], [-7.693, -5.44, -1.923], [-7.693, 0.0, -1.923], [-3.846, 0.0, -1.923], [-3.846, 4.08, 0.0], [-11.539, -6.8, 0.0], [-7.693, -6.8, 0.0], [-7.693, -1.36, 0.0], [-3.846, -1.36, 0.0], [-9.616, -8.159, 0.0], [-9.616, -2.72, 0.0], [-5.77, -2.72, 0.0], [-5.77, 2.72, 0.0], [-1.923, 2.72, 0.0], [-13.462, -4.08, 1.923], [-9.616, -4.08, 1.923], [-5.77, -4.08, 1.923], [-5.77, 1.36, 1.923], [-1.923, 1.36, 1.923], [-7.693, -5.44, 1.923], [-7.693, 0.0, 1.923], [-3.846, 0.0, 1.923], [-3.846, 5.44, 1.923], [-11.539, -5.44, 1.923], [-7.693, -6.8, 3.846], [-7.693, -1.36, 3.846], [-3.846, -1.36, 3.846], [-3.846, 4.08, 3.846], [-11.539, -6.8, 3.846], [-5.77, -2.72, 3.846], [-5.77, 2.72, 3.846], [-13.462, -8.159, 3.846], [-9.616, -8.159, 3.846], [-9.616, -2.72, 3.846], [-5.762, -4.064, 5.832], [-5.8, 1.355, 5.773], [-1.949, 1.333, 5.714], [-13.465, -4.065, 5.778], [-9.599, -4.085, 5.753], [-3.88, -0.02, 5.812], [-3.855, 5.458, 5.727], [-11.529, -5.416, 5.752], [-7.676, -5.45, 5.785], [-7.702, -0.018, 5.771], [-13.456, -8.074, 7.506], [-3.885, 4.04, 7.573], [-7.693, -1.388, 7.681], [-9.603, -2.749, 7.679], [-7.677, -6.824, 7.706], [-5.817, 2.722, 7.691], [-11.534, -6.757, 7.671], [-9.63, -8.152, 7.712], [-3.88, -1.342, 7.8], [-5.777, -2.759, 7.851], [-1.88, 1.453, 9.347], [-0.058, 0.0, 9.404], [-9.599, -4.155, 9.56], [-5.851, 1.392, 9.634], [-7.696, -0.065, 9.609], [-3.816, 0.161, 9.677], [-7.687, -5.53, 9.669], [-13.547, -4.088, 9.628], [-11.596, -5.401, 9.602], [-5.784, -4.13, 9.853], [-13.112, -8.231, 11.296], [-4.528, 4.52, 11.441], [-7.772, -7.066, 11.465], [-9.566, -2.835, 11.478], [-7.661, -1.404, 11.555], [-6.045, 2.618, 11.633], [-9.77, -8.306, 11.641], [-11.395, -6.568, 11.65], [-3.136, -0.547, 11.838], [-6.0, -3.208, 12.154], [-3.663, 2.396, 12.526], [-7.841, 0.634, 12.889], [-1.447, 0.805, 12.877], [-10.403, -4.674, 12.939], [-3.972, -2.293, 13.25], [-5.843, -0.675, 13.304], [-12.912, -7.576, 13.547], [-8.399, -5.899, 13.582], [-8.206, -3.464, 13.536], [-10.439, -2.144, 13.562], [-14.873, -5.938, 13.632], [-10.759, -8.99, 13.72], [-5.721, 1.762, 13.808], [-12.595, -4.982, 14.182], [-3.642, 0.375, 14.109], [-6.183, -4.889, 14.097], [-10.8, -6.645, 14.553], [-8.326, -1.206, 14.601], [-1.918, -1.322, 14.683], [-8.761, -8.019, 14.897], [-6.254, -2.53, 14.872], [-3.654, 2.839, 14.941], [-10.321, -3.923, 15.273], [-1.274, 1.423, 15.276], [-7.726, 1.47, 15.287], [-4.447, -1.318, 15.76], [-10.842, -1.251, 15.798], [-13.371, -6.756, 15.819], [-7.636, -4.079, 16.117], [-10.141, -9.52, 16.194], [-5.042, 1.324, 16.227], [-9.056, -0.045, 16.761], [-11.625, -5.492, 16.75], [-2.687, -0.072, 16.74], [-7.047, -1.359, 17.07], [-9.601, -6.804, 17.09], [-4.491, 4.068, 17.12], [-5.295, -3.056, 17.281], [-11.699, -3.045, 17.326], [-2.74, 2.367, 17.305], [-12.149, -9.841, 17.667], [-7.016, 1.036, 17.704], [-9.571, -4.388, 17.644], [-13.869, -5.753, 18.085], [-4.892, -0.332, 18.095], [-7.448, -5.729, 18.076], [-12.136, -7.47, 18.353], [-3.154, -2.028, 18.356], [-9.554, -2.006, 18.327], [-10.098, -8.764, 18.673], [-4.977, 2.114, 18.694], [-7.519, -3.302, 18.638], [-11.586, -4.744, 19.147], [-2.628, 0.679, 19.172], [-5.167, -4.726, 19.166], [-8.317, -7.503, 19.592], [-3.189, 3.347, 19.613], [-5.758, -2.062, 19.621], [-8.882, -4.816, 20.034], [-11.476, -10.31, 20.052], [-6.32, 0.596, 20.091], [-10.375, -0.81, 20.522], [-12.961, -6.282, 20.54], [-3.99, -0.836, 20.609], [-8.346, -2.105, 20.875], [-10.918, -7.572, 20.852], [-5.799, 3.301, 20.908], [-6.6, -3.802, 21.151], [-13.03, -3.853, 21.092], [-4.056, 1.606, 21.178], [-1.943, 0.234, 21.574], [-8.328, 0.266, 21.554], [-10.904, -5.181, 21.508], [-3.654, 4.311, 21.932], [-6.211, -1.079, 21.967], [-8.758, -6.504, 21.859], [-1.895, 2.637, 22.14], [-4.47, -2.779, 22.206], [-10.87, -2.777, 22.09], [-11.42, -9.564, 22.446], [-6.29, 1.36, 22.533], [-8.828, -4.065, 22.454], [-12.898, -5.54, 23.002], [-3.935, -0.082, 23.112], [-6.494, -5.477, 22.984], [-9.66, -8.282, 23.321], [-4.503, 2.574, 23.501], [-7.076, -2.812, 23.471], [-10.208, -5.59, 23.86], [-1.215, -0.212, 23.952], [-7.642, -0.15, 23.984], [-7.879, -7.001, 24.255], [-2.706, 3.801, 24.44], [-5.325, -1.554, 24.518]]}}, {"contact_face": "(11-1)", "contact_strains_percent": [6.3, 0.6], "area_angstrom2": 83.7, "formula": "Al39Cu40Si103", "electron_barrier_eV": 0.67, "hole_barrier_eV": 0.45, "interface_energy_J_per_m2": 1.2, "k_mesh": [4, 2, 1], "largest_force_eV_per_angstrom": 0.03, "relaxation_settled": true, "thickest_mixed_layer_angstrom": 0.0, "contact_atoms": 79, "contact_atoms_over_3.6_angstrom_from_the_semiconductors": 53, "structure_from_the_learned_potential": {"lattice_angstrom": [[3.846, 5.44, 0.0], [-11.539, 5.44, 0.0], [6.473, -1.3, 38.409]], "species": ["Al", "Al", "Cu", "Cu", "Al", "Al", "Cu", "Cu", "Cu", "Cu", "Cu", "Al", "Cu", "Al", "Al", "Al", "Cu", "Cu", "Al", "Si", "Si", "Si", "Si", "Si", "Si", "Si", "Si", "Si", "Si", "Si", "Si", "Si", "Si", "Si", "Si", "Si", "Si", "Si", "Si", "Si", "Si", "Si", "Si", "Si", "Si", "Si", "Si", "Si", "Si", "Si", "Si", "Si", "Si", "Si", "Si", "Si", "Si", "Si", "Si", "Si", "Si", "Si", "Si", "Si", "Si", "Si", "Si", "Si", "Si", "Si", "Si", "Si", "Si", "Si", "Si", "Si", "Si", "Si", "Si", "Si", "Si", "Si", "Si", "Si", "Si", "Si", "Si", "Si", "Si", "Si", "Si", "Si", "Si", "Si", "Si", "Si", "Si", "Si", "Si", "Si", "Si", "Si", "Si", "Si", "Si", "Si", "Si", "Si", "Si", "Si", "Si", "Si", "Si", "Si", "Si", "Si", "Si", "Si", "Si", "Si", "Si", "Si", "Al", "Al", "Cu", "Cu", "Al", "Al", "Al", "Cu", "Cu", "Al", "Cu", "Cu", "Cu", "Cu", "Al", "Al", "Cu", "Cu", "Al", "Al", "Al", "Al", "Cu", "Cu", "Al", "Al", "Cu", "Cu", "Al", "Al", "Cu", "Cu", "Cu", "Cu", "Al", "Al", "Cu", "Cu", "Al", "Al", "Al", "Al", "Cu", "Cu", "Al", "Al", "Cu", "Cu", "Al", "Al", "Cu", "Cu", "Cu", "Cu", "Al", "Al", "Cu", "Cu", "Al", "Al"], "cartesian_positions_angstrom": [[1.647, 3.648, -15.381], [-4.047, 6.382, -15.33], [-6.676, 5.872, -15.26], [-0.961, 3.164, -15.208], [-9.185, 5.5, -15.183], [-3.561, 2.617, -15.108], [-5.793, 8.056, -14.1], [0.013, 5.374, -13.99], [-8.293, 7.655, -14.019], [-5.023, 4.273, -14.031], [0.864, 1.666, -13.965], [-7.388, 3.567, -14.039], [-2.548, 4.71, -13.931], [-1.633, 1.23, -13.67], [-7.3, 10.139, -13.644], [-1.741, 7.029, -13.498], [1.939, 4.254, -13.013], [-4.279, 6.389, -12.884], [-6.851, 6.007, -12.84], [-0.034, 4.2, -11.767], [-9.627, 7.753, -11.771], [-1.904, 2.763, -11.698], [-3.821, 4.236, -11.699], [-5.711, 8.121, -11.573], [-5.707, 2.803, -11.399], [-7.784, 9.304, -11.374], [-7.648, 4.117, -11.392], [0.036, 5.443, -9.724], [-1.926, 1.417, -9.707], [-3.797, 5.473, -9.659], [-9.661, 6.734, -9.653], [3.784, 5.404, -9.595], [-5.727, 6.814, -9.579], [-1.865, 6.81, -9.556], [-7.677, 5.484, -9.508], [0.006, 4.1, -7.762], [1.901, 2.711, -7.74], [-1.91, 2.724, -7.737], [-3.823, 4.093, -7.722], [-5.766, 8.184, -7.667], [-5.742, 2.73, -7.654], [-7.715, 9.512, -7.668], [-7.675, 4.078, -7.635], [-5.762, 6.799, -5.763], [-1.906, 6.793, -5.754], [-9.626, 6.805, -5.789], [-1.921, 1.374, -5.789], [-7.694, 5.457, -5.744], [-3.835, 5.44, -5.779], [-11.549, 5.443, -5.759], [0.012, 5.431, -5.794], [-7.693, 4.08, -3.846], [-3.846, 4.08, -3.846], [-7.693, 9.519, -3.846], [0.0, 4.08, -3.846], [-5.77, 8.159, -3.846], [-5.77, 2.72, -3.846], [-9.616, 8.159, -3.846], [-1.923, 2.72, -3.846], [-5.77, 6.8, -1.923], [-1.923, 6.8, -1.923], [-9.616, 6.8, -1.923], [-1.923, 1.36, -1.923], [-7.693, 5.44, -1.923], [-3.846, 5.44, -1.923], [-11.539, 5.44, -1.923], [0.0, 5.44, -1.923], [-7.693, 4.08, 0.0], [-3.846, 4.08, 0.0], [-7.693, 9.519, 0.0], [0.0, 4.08, 0.0], [-5.77, 8.159, 0.0], [-5.77, 2.72, 0.0], [-9.616, 8.159, 0.0], [-1.923, 2.72, 0.0], [-5.77, 6.8, 1.923], [-1.923, 6.8, 1.923], [-9.616, 6.8, 1.923], [-1.923, 1.36, 1.923], [-7.693, 5.44, 1.923], [-3.846, 5.44, 1.923], [-11.539, 5.44, 1.923], [0.0, 5.44, 1.923], [-7.693, 4.08, 3.846], [-3.846, 4.08, 3.846], [-7.693, 9.519, 3.846], [0.0, 4.08, 3.846], [-5.77, 8.159, 3.846], [-5.77, 2.72, 3.846], [-9.616, 8.159, 3.846], [-1.923, 2.72, 3.846], [-5.78, 6.798, 5.78], [-1.921, 6.777, 5.74], [-9.632, 6.813, 5.789], [-1.916, 1.356, 5.762], [-7.712, 5.451, 5.751], [-3.854, 5.438, 5.766], [-11.54, 5.426, 5.788], [0.008, 5.428, 5.803], [-5.791, 2.726, 7.619], [-7.718, 4.069, 7.646], [-1.907, 2.724, 7.678], [-3.854, 4.057, 7.676], [-7.707, 9.508, 7.728], [-5.79, 8.145, 7.723], [1.914, 2.703, 7.752], [0.014, 4.09, 7.773], [-1.956, 6.775, 9.496], [-7.747, 5.434, 9.543], [-1.862, 1.376, 9.596], [-3.89, 5.421, 9.598], [-7.667, 10.833, 9.677], [-5.816, 6.773, 9.67], [0.018, 5.522, 9.694], [-9.64, 6.796, 9.693], [-1.847, 2.888, 11.382], [-1.988, 8.136, 11.387], [-7.751, 4.021, 11.409], [-3.919, 4.083, 11.587], [-7.638, 9.563, 11.689], [-5.784, 8.042, 11.698], [-0.316, 4.676, 11.878], [-9.454, 7.971, 11.882], [-2.612, 6.15, 12.783], [-5.283, 5.89, 12.896], [-0.029, 2.684, 13.034], [-7.928, 5.27, 13.491], [-0.282, 0.211, 13.647], [-2.333, 2.136, 13.678], [-7.124, 7.571, 13.894], [1.06, 5.117, 13.961], [-6.117, 3.243, 14.014], [-4.647, 8.01, 14.043], [-3.868, 4.2, 14.115], [-1.354, 4.596, 14.176], [-9.693, 6.873, 14.142], [-6.095, 9.656, 15.129], [-0.449, 6.764, 15.201], [-2.983, 6.391, 15.218], [-8.677, 9.101, 15.22], [-5.62, 5.87, 15.328], [0.258, 3.144, 15.418], [-8.254, 6.69, 16.147], [-2.54, 3.896, 16.212], [-10.917, 6.151, 16.301], [-5.125, 3.448, 16.34], [1.941, 5.663, 16.37], [-3.843, 8.419, 16.471], [1.636, 3.028, 17.474], [-4.165, 5.769, 17.436], [-7.614, 9.286, 17.503], [-1.894, 6.576, 17.539], [-0.888, 2.441, 17.495], [-6.659, 5.217, 17.477], [-9.163, 4.626, 17.562], [-3.406, 1.842, 17.547], [-5.603, 7.465, 18.523], [0.156, 4.741, 18.473], [-8.173, 6.922, 18.66], [-2.424, 4.19, 18.66], [0.73, 0.994, 18.803], [-5.055, 3.742, 18.809], [-7.747, 4.52, 19.643], [-1.975, 1.764, 19.616], [-6.54, 9.463, 19.786], [-0.769, 6.761, 19.768], [2.431, 3.492, 19.902], [-3.344, 6.214, 19.942], [-9.39, 6.32, 20.882], [-3.628, 3.661, 20.883], [-7.096, 7.111, 20.931], [-1.298, 4.379, 20.87], [-0.361, 0.291, 20.957], [-6.137, 3.073, 20.954], [-4.805, 7.927, 20.967], [0.981, 5.184, 20.97], [-5.112, 5.3, 22.049], [0.648, 2.532, 21.927], [-7.647, 4.792, 22.17], [-1.931, 2.055, 22.075], [-6.429, 9.711, 22.309], [-0.683, 7.038, 22.24]]}, "structure_relaxed_in_r2scan": {"lattice_angstrom": [[3.846, 5.44, 0.0], [-11.539, 5.44, 0.0], [6.394, -1.294, 38.479]], "species": ["Al", "Al", "Cu", "Cu", "Al", "Al", "Cu", "Cu", "Cu", "Cu", "Cu", "Al", "Cu", "Al", "Al", "Al", "Cu", "Cu", "Al", "Si", "Si", "Si", "Si", "Si", "Si", "Si", "Si", "Si", "Si", "Si", "Si", "Si", "Si", "Si", "Si", "Si", "Si", "Si", "Si", "Si", "Si", "Si", "Si", "Si", "Si", "Si", "Si", "Si", "Si", "Si", "Si", "Si", "Si", "Si", "Si", "Si", "Si", "Si", "Si", "Si", "Si", "Si", "Si", "Si", "Si", "Si", "Si", "Si", "Si", "Si", "Si", "Si", "Si", "Si", "Si", "Si", "Si", "Si", "Si", "Si", "Si", "Si", "Si", "Si", "Si", "Si", "Si", "Si", "Si", "Si", "Si", "Si", "Si", "Si", "Si", "Si", "Si", "Si", "Si", "Si", "Si", "Si", "Si", "Si", "Si", "Si", "Si", "Si", "Si", "Si", "Si", "Si", "Si", "Si", "Si", "Si", "Si", "Si", "Si", "Si", "Si", "Si", "Al", "Al", "Cu", "Cu", "Al", "Al", "Al", "Cu", "Cu", "Al", "Cu", "Cu", "Cu", "Cu", "Al", "Al", "Cu", "Cu", "Al", "Al", "Al", "Al", "Cu", "Cu", "Al", "Al", "Cu", "Cu", "Al", "Al", "Cu", "Cu", "Cu", "Cu", "Al", "Al", "Cu", "Cu", "Al", "Al", "Al", "Al", "Cu", "Cu", "Al", "Al", "Cu", "Cu", "Al", "Al", "Cu", "Cu", "Cu", "Cu", "Al", "Al", "Cu", "Cu", "Al", "Al"], "cartesian_positions_angstrom": [[1.644, 3.7, -15.383], [-4.005, 6.414, -15.338], [-6.658, 5.924, -15.23], [-0.957, 3.181, -15.237], [-9.213, 5.426, -15.188], [-3.537, 2.64, -15.134], [-5.786, 8.143, -14.12], [0.028, 5.384, -14.02], [-8.312, 7.621, -14.186], [-4.995, 4.297, -14.068], [0.826, 1.673, -14.024], [-7.376, 3.611, -14.01], [-2.527, 4.755, -13.97], [-1.647, 1.226, -13.657], [-7.422, 10.129, -13.699], [-1.716, 7.06, -13.502], [1.838, 4.066, -12.937], [-4.362, 6.398, -12.89], [-6.979, 6.09, -12.794], [-0.199, 4.353, -11.845], [-9.274, 7.493, -11.881], [-1.948, 2.757, -11.687], [-3.889, 4.201, -11.702], [-5.689, 8.157, -11.529], [-5.738, 2.762, -11.36], [-7.762, 9.31, -11.381], [-7.641, 4.1, -11.353], [0.01, 5.454, -9.727], [-1.941, 1.422, -9.692], [-3.828, 5.448, -9.654], [-9.637, 6.701, -9.677], [3.778, 5.412, -9.609], [-5.728, 6.831, -9.559], [-1.907, 6.787, -9.52], [-7.657, 5.468, -9.474], [0.005, 4.09, -7.774], [1.905, 2.704, -7.77], [-1.914, 2.719, -7.727], [-3.834, 4.08, -7.718], [-5.768, 8.193, -7.658], [-5.75, 2.714, -7.631], [-7.72, 9.519, -7.68], [-7.666, 4.072, -7.609], [-5.761, 6.805, -5.761], [-1.905, 6.783, -5.743], [-9.628, 6.809, -5.802], [-1.923, 1.372, -5.786], [-7.694, 5.462, -5.737], [-3.838, 5.436, -5.782], [-11.551, 5.439, -5.764], [0.015, 5.42, -5.802], [-7.693, 4.08, -3.846], [-3.846, 4.08, -3.846], [-7.693, 9.519, -3.846], [0.0, 4.08, -3.846], [-5.77, 8.159, -3.846], [-5.77, 2.72, -3.846], [-9.616, 8.159, -3.846], [-1.923, 2.72, -3.846], [-5.77, 6.8, -1.923], [-1.923, 6.8, -1.923], [-9.616, 6.8, -1.923], [-1.923, 1.36, -1.923], [-7.693, 5.44, -1.923], [-3.846, 5.44, -1.923], [-11.539, 5.44, -1.923], [0.0, 5.44, -1.923], [-7.693, 4.08, 0.0], [-3.846, 4.08, 0.0], [-7.693, 9.519, 0.0], [0.0, 4.08, 0.0], [-5.77, 8.159, 0.0], [-5.77, 2.72, 0.0], [-9.616, 8.159, 0.0], [-1.923, 2.72, 0.0], [-5.77, 6.8, 1.923], [-1.923, 6.8, 1.923], [-9.616, 6.8, 1.923], [-1.923, 1.36, 1.923], [-7.693, 5.44, 1.923], [-3.846, 5.44, 1.923], [-11.539, 5.44, 1.923], [0.0, 5.44, 1.923], [-7.693, 4.08, 3.846], [-3.846, 4.08, 3.846], [-7.693, 9.519, 3.846], [0.0, 4.08, 3.846], [-5.77, 8.159, 3.846], [-5.77, 2.72, 3.846], [-9.616, 8.159, 3.846], [-1.923, 2.72, 3.846], [-5.765, 6.804, 5.782], [-1.911, 6.777, 5.737], [-9.623, 6.817, 5.786], [-1.901, 1.362, 5.766], [-7.699, 5.459, 5.739], [-3.844, 5.434, 5.763], [-11.528, 5.428, 5.78], [0.021, 5.432, 5.8], [-5.782, 2.728, 7.608], [-7.69, 4.09, 7.63], [-1.884, 2.725, 7.683], [-3.837, 4.051, 7.667], [-7.693, 9.508, 7.71], [-5.761, 8.166, 7.714], [1.928, 2.708, 7.739], [0.032, 4.098, 7.767], [-1.939, 6.773, 9.478], [-7.693, 5.474, 9.504], [-1.828, 1.374, 9.603], [-3.868, 5.411, 9.576], [-7.636, 10.821, 9.654], [-5.766, 6.809, 9.66], [0.04, 5.533, 9.688], [-9.616, 6.793, 9.668], [-1.804, 2.917, 11.377], [-1.941, 8.15, 11.355], [-7.669, 4.073, 11.356], [-3.883, 4.067, 11.548], [-7.585, 9.547, 11.674], [-5.678, 8.091, 11.695], [-0.314, 4.735, 11.899], [-9.413, 7.941, 11.863], [-2.63, 6.155, 12.784], [-5.28, 5.883, 12.871], [0.008, 2.729, 13.024], [-7.93, 5.224, 13.5], [-0.285, 0.187, 13.625], [-2.266, 2.136, 13.698], [-7.13, 7.535, 13.935], [1.076, 5.13, 14.005], [-6.121, 3.217, 13.987], [-4.65, 7.972, 14.067], [-3.869, 4.131, 14.112], [-1.339, 4.628, 14.208], [-9.698, 6.858, 14.133], [-6.1, 9.64, 15.132], [-0.436, 6.817, 15.191], [-2.981, 6.342, 15.22], [-8.67, 9.086, 15.23], [-5.632, 5.838, 15.317], [0.257, 3.137, 15.42], [-8.274, 6.685, 16.153], [-2.542, 3.893, 16.22], [-10.916, 6.155, 16.332], [-5.148, 3.47, 16.381], [1.92, 5.639, 16.403], [-3.878, 8.373, 16.489], [1.606, 3.045, 17.492], [-4.19, 5.778, 17.457], [-7.624, 9.272, 17.526], [-1.906, 6.564, 17.547], [-0.898, 2.434, 17.498], [-6.68, 5.202, 17.476], [-9.174, 4.607, 17.57], [-3.42, 1.837, 17.548], [-5.628, 7.481, 18.559], [0.128, 4.754, 18.514], [-8.205, 6.894, 18.668], [-2.456, 4.16, 18.673], [0.702, 0.989, 18.839], [-5.086, 3.75, 18.856], [-7.777, 4.538, 19.658], [-2.0, 1.764, 19.62], [-6.557, 9.508, 19.825], [-0.785, 6.798, 19.805], [2.404, 3.489, 19.92], [-3.365, 6.209, 19.952], [-9.436, 6.348, 20.922], [-3.666, 3.677, 20.924], [-7.141, 7.138, 20.957], [-1.337, 4.394, 20.93], [-0.398, 0.32, 21.001], [-6.191, 3.095, 20.994], [-4.831, 7.91, 20.996], [0.947, 5.18, 21.012], [-5.149, 5.335, 22.061], [0.636, 2.584, 21.988], [-7.702, 4.814, 22.19], [-1.95, 2.041, 22.091], [-6.479, 9.727, 22.352], [-0.722, 7.07, 22.264]]}}, {"contact_face": "(11-1)", "contact_strains_percent": [6.3, 0.5], "area_angstrom2": 83.7, "formula": "Al38Cu34Si104", "electron_barrier_eV": 0.66, "hole_barrier_eV": 0.46, "interface_energy_J_per_m2": 1.18, "k_mesh": [4, 2, 1], "largest_force_eV_per_angstrom": 0.052, "relaxation_settled": true, "thickest_mixed_layer_angstrom": 0.0, "contact_atoms": 72, "contact_atoms_over_3.6_angstrom_from_the_semiconductors": 49, "structure_from_the_learned_potential": {"lattice_angstrom": [[-3.846, 5.44, 0.0], [-11.539, -5.44, 0.0], [-7.123, -0.722, 37.645]], "species": ["Cu", "Al", "Cu", "Cu", "Al", "Al", "Cu", "Cu", "Cu", "Al", "Cu", "Al", "Al", "Al", "Al", "Cu", "Cu", "Al", "Cu", "Al", "Si", "Si", "Si", "Si", "Si", "Si", "Si", "Si", "Si", "Si", "Si", "Si", "Si", "Si", "Si", "Si", "Si", "Si", "Si", "Si", "Si", "Si", "Si", "Si", "Si", "Si", "Si", "Si", "Si", "Si", "Si", "Si", "Si", "Si", "Si", "Si", "Si", "Si", "Si", "Si", "Si", "Si", "Si", "Si", "Si", "Si", "Si", "Si", "Si", "Si", "Si", "Si", "Si", "Si", "Si", "Si", "Si", "Si", "Si", "Si", "Si", "Si", "Si", "Si", "Si", "Si", "Si", "Si", "Si", "Si", "Si", "Si", "Si", "Si", "Si", "Si", "Si", "Si", "Si", "Si", "Si", "Si", "Si", "Si", "Si", "Si", "Si", "Si", "Si", "Si", "Si", "Si", "Si", "Si", "Si", "Si", "Si", "Si", "Si", "Si", "Si", "Si", "Si", "Si", "Cu", "Al", "Al", "Cu", "Al", "Al", "Al", "Cu", "Al", "Cu", "Al", "Al", "Cu", "Cu", "Cu", "Cu", "Al", "Cu", "Cu", "Al", "Al", "Al", "Cu", "Cu", "Al", "Al", "Al", "Al", "Cu", "Cu", "Al", "Al", "Cu", "Cu", "Al", "Al", "Cu", "Cu", "Cu", "Cu", "Al", "Al", "Cu", "Cu", "Al", "Al", "Al", "Al", "Cu", "Cu", "Al", "Al"], "cartesian_positions_angstrom": [[-4.466, 5.048, -15.345], [-2.968, 0.175, -15.392], [-5.324, 0.86, -15.324], [-10.248, 2.242, -15.306], [-9.412, -0.144, -15.373], [-8.757, -2.694, -15.181], [-11.142, -1.961, -15.173], [-13.519, -1.006, -15.118], [-7.753, 1.738, -15.193], [-3.852, 2.796, -14.529], [-1.579, 1.958, -14.027], [-5.299, -1.365, -13.971], [-10.676, -4.413, -13.833], [-11.773, 0.098, -13.576], [-6.425, 1.119, -13.159], [-3.894, 0.558, -13.152], [-9.569, -1.267, -13.117], [-9.142, 1.223, -13.133], [-7.542, -2.876, -13.009], [-1.521, -0.256, -13.034], [-7.539, -0.789, -11.874], [-9.712, -3.254, -11.846], [-1.905, 2.661, -11.772], [-3.814, -1.219, -11.572], [-11.454, -1.463, -11.586], [-3.852, 4.052, -11.483], [-5.784, 2.711, -11.425], [-5.793, -2.561, -11.379], [-1.91, 1.404, -9.709], [-9.57, -4.165, -9.676], [-11.48, -0.073, -9.657], [-7.715, 0.033, -9.65], [-3.85, 0.071, -9.6], [-3.855, 5.433, -9.594], [-9.634, 1.399, -9.552], [-5.8, 1.38, -9.516], [-9.598, -2.756, -7.754], [-13.452, -2.712, -7.737], [-7.706, -1.362, -7.737], [-3.844, -1.332, -7.688], [-11.51, -1.382, -7.707], [-3.839, 4.086, -7.668], [-5.77, -2.694, -7.647], [-5.774, 2.749, -7.631], [-1.917, 1.372, -5.79], [-9.599, -4.083, -5.788], [-9.616, 1.358, -5.754], [-5.777, 1.355, -5.749], [-11.528, -0.015, -5.779], [-7.701, -0.008, -5.787], [-3.845, 0.016, -5.761], [0.008, 0.012, -5.759], [-11.539, -1.36, -3.846], [-7.693, -1.36, -3.846], [-3.846, -1.36, -3.846], [-3.846, 4.08, -3.846], [-5.77, -2.72, -3.846], [-5.77, 2.72, -3.846], [-1.923, 2.72, -3.846], [-9.616, -2.72, -3.846], [-9.616, 1.36, -1.923], [-5.77, 1.36, -1.923], [-1.923, 1.36, -1.923], [-9.616, -4.08, -1.923], [-3.846, 0.0, -1.923], [-3.846, 5.44, -1.923], [-11.539, 0.0, -1.923], [-7.693, 0.0, -1.923], [-3.846, -1.36, 0.0], [-3.846, 4.08, 0.0], [-11.539, -1.36, 0.0], [-7.693, -1.36, 0.0], [-1.923, 2.72, 0.0], [-9.616, -2.72, 0.0], [-5.77, -2.72, 0.0], [-5.77, 2.72, 0.0], [-1.923, 1.36, 1.923], [-9.616, -4.08, 1.923], [-9.616, 1.36, 1.923], [-5.77, 1.36, 1.923], [-11.539, 0.0, 1.923], [-7.693, 0.0, 1.923], [-3.846, 0.0, 1.923], [0.0, 0.0, 1.923], [-11.539, -1.36, 3.846], [-7.693, -1.36, 3.846], [-3.846, -1.36, 3.846], [-3.846, 4.08, 3.846], [-9.616, 2.72, 3.846], [-5.77, 2.72, 3.846], [-1.923, 2.72, 3.846], [-9.616, -2.72, 3.846], [-9.615, 1.362, 5.782], [-5.779, 1.361, 5.764], [-1.93, 1.349, 5.762], [-9.615, -4.082, 5.779], [-3.859, -0.001, 5.778], [-3.848, 5.436, 5.783], [-11.538, 0.002, 5.755], [-7.697, -0.003, 5.764], [-11.542, -1.385, 7.647], [-5.786, 2.736, 7.676], [-7.69, -1.365, 7.683], [-13.474, -2.734, 7.682], [-3.866, -1.352, 7.719], [-3.854, 4.075, 7.718], [-9.619, 2.71, 7.732], [-9.613, -2.733, 7.721], [-11.532, -0.026, 9.545], [-7.67, -0.005, 9.599], [-5.787, 1.421, 9.612], [-1.94, 1.352, 9.612], [-3.897, 0.048, 9.634], [-9.602, 1.307, 9.646], [-9.615, -4.13, 9.644], [-3.857, 5.425, 9.665], [-11.517, -1.419, 11.4], [-7.73, -1.473, 11.412], [-5.759, 2.846, 11.494], [-13.465, -2.697, 11.511], [-3.845, -1.256, 11.583], [-9.698, 2.575, 11.633], [-9.661, -2.841, 11.632], [-3.812, 4.214, 11.73], [-14.225, 0.327, 13.242], [-1.234, 1.178, 13.248], [-11.542, -0.012, 13.34], [-8.264, 2.918, 13.455], [-6.691, -0.859, 13.503], [-5.906, 1.645, 13.589], [-3.74, -0.12, 14.048], [-10.492, 2.022, 14.107], [-9.201, -3.01, 14.136], [-4.936, 4.357, 14.262], [-2.567, 3.572, 14.591], [-8.368, 0.881, 14.853], [-10.224, -0.704, 15.394], [-4.41, 2.061, 15.466], [-12.708, 0.078, 15.466], [-6.827, 2.929, 15.525], [-11.188, -4.618, 15.497], [-2.038, 1.289, 15.556], [-7.777, -1.476, 15.612], [-5.353, -1.914, 15.657], [-6.276, 0.706, 16.631], [-12.09, -2.064, 16.536], [-3.79, -0.24, 16.667], [-9.624, -2.965, 16.64], [-5.08, 4.209, 16.789], [-10.93, 1.476, 16.688], [-8.973, -0.533, 17.579], [-3.188, 2.136, 17.648], [-6.477, -1.568, 17.827], [-12.219, -4.305, 17.759], [-7.763, 2.986, 17.982], [-13.574, 0.237, 17.919], [-8.266, -3.177, 18.844], [-2.485, -0.453, 18.874], [-10.623, -2.543, 18.912], [-4.869, 0.16, 18.93], [-9.676, 1.522, 18.919], [-3.886, 4.224, 18.983], [-12.998, -1.975, 18.989], [-7.234, 0.765, 19.02], [-5.769, 2.746, 19.969], [-11.545, 0.037, 19.895], [-3.292, 1.831, 20.128], [-8.992, -0.851, 20.042], [-0.752, 0.963, 20.211], [-6.491, -1.865, 20.282], [-8.472, 1.532, 21.126], [-14.14, -1.334, 21.197], [-5.953, 0.525, 21.242], [-11.69, -2.209, 21.232], [-3.545, -0.507, 21.179], [-9.198, -3.107, 21.266]]}, "structure_relaxed_in_r2scan": {"lattice_angstrom": [[-3.846, 5.44, 0.0], [-11.539, -5.44, 0.0], [-7.163, -0.73, 37.729]], "species": ["Cu", "Al", "Cu", "Cu", "Al", "Al", "Cu", "Cu", "Cu", "Al", "Cu", "Al", "Al", "Al", "Al", "Cu", "Cu", "Al", "Cu", "Al", "Si", "Si", "Si", "Si", "Si", "Si", "Si", "Si", "Si", "Si", "Si", "Si", "Si", "Si", "Si", "Si", "Si", "Si", "Si", "Si", "Si", "Si", "Si", "Si", "Si", "Si", "Si", "Si", "Si", "Si", "Si", "Si", "Si", "Si", "Si", "Si", "Si", "Si", "Si", "Si", "Si", "Si", "Si", "Si", "Si", "Si", "Si", "Si", "Si", "Si", "Si", "Si", "Si", "Si", "Si", "Si", "Si", "Si", "Si", "Si", "Si", "Si", "Si", "Si", "Si", "Si", "Si", "Si", "Si", "Si", "Si", "Si", "Si", "Si", "Si", "Si", "Si", "Si", "Si", "Si", "Si", "Si", "Si", "Si", "Si", "Si", "Si", "Si", "Si", "Si", "Si", "Si", "Si", "Si", "Si", "Si", "Si", "Si", "Si", "Si", "Si", "Si", "Si", "Si", "Cu", "Al", "Al", "Cu", "Al", "Al", "Al", "Cu", "Al", "Cu", "Al", "Al", "Cu", "Cu", "Cu", "Cu", "Al", "Cu", "Cu", "Al", "Al", "Al", "Cu", "Cu", "Al", "Al", "Al", "Al", "Cu", "Cu", "Al", "Al", "Cu", "Cu", "Al", "Al", "Cu", "Cu", "Cu", "Cu", "Al", "Al", "Cu", "Cu", "Al", "Al", "Al", "Al", "Cu", "Cu", "Al", "Al"], "cartesian_positions_angstrom": [[-4.433, 5.05, -15.388], [-2.938, 0.203, -15.433], [-5.316, 0.843, -15.376], [-10.234, 2.25, -15.366], [-9.407, -0.144, -15.312], [-8.741, -2.692, -15.183], [-11.126, -1.956, -15.224], [-13.503, -1.02, -15.163], [-7.743, 1.712, -15.228], [-3.864, 2.784, -14.499], [-1.595, 1.952, -14.049], [-5.325, -1.385, -13.978], [-10.651, -4.41, -13.851], [-11.754, 0.058, -13.575], [-6.388, 1.126, -13.182], [-3.877, 0.47, -13.204], [-9.553, -1.243, -13.065], [-9.142, 1.262, -13.133], [-7.563, -2.889, -12.993], [-1.475, -0.278, -13.068], [-7.494, -0.804, -11.856], [-9.814, -3.23, -11.826], [-1.897, 2.68, -11.785], [-3.829, -1.241, -11.574], [-11.471, -1.452, -11.532], [-3.856, 4.03, -11.471], [-5.794, 2.718, -11.41], [-5.811, -2.545, -11.33], [-1.913, 1.412, -9.724], [-9.587, -4.155, -9.667], [-11.498, -0.061, -9.627], [-7.722, 0.017, -9.634], [-3.855, 0.071, -9.606], [-3.864, 5.43, -9.593], [-9.636, 1.383, -9.537], [-5.815, 1.37, -9.515], [-9.609, -2.756, -7.744], [-13.458, -2.714, -7.745], [-7.713, -1.37, -7.722], [-3.85, -1.329, -7.694], [-11.521, -1.378, -7.692], [-3.848, 4.089, -7.672], [-5.772, -2.697, -7.644], [-5.78, 2.747, -7.635], [-1.922, 1.373, -5.795], [-9.608, -4.084, -5.786], [-9.621, 1.36, -5.751], [-5.782, 1.359, -5.752], [-11.533, -0.013, -5.772], [-7.703, -0.006, -5.785], [-3.848, 0.014, -5.765], [0.003, 0.006, -5.76], [-11.539, -1.36, -3.846], [-7.693, -1.36, -3.846], [-3.846, -1.36, -3.846], [-3.846, 4.08, -3.846], [-5.77, -2.72, -3.846], [-5.77, 2.72, -3.846], [-1.923, 2.72, -3.846], [-9.616, -2.72, -3.846], [-9.616, 1.36, -1.923], [-5.77, 1.36, -1.923], [-1.923, 1.36, -1.923], [-9.616, -4.08, -1.923], [-3.846, 0.0, -1.923], [-3.846, 5.44, -1.923], [-11.539, 0.0, -1.923], [-7.693, 0.0, -1.923], [-3.846, -1.36, 0.0], [-3.846, 4.08, 0.0], [-11.539, -1.36, 0.0], [-7.693, -1.36, 0.0], [-1.923, 2.72, 0.0], [-9.616, -2.72, 0.0], [-5.77, -2.72, 0.0], [-5.77, 2.72, 0.0], [-1.923, 1.36, 1.923], [-9.616, -4.08, 1.923], [-9.616, 1.36, 1.923], [-5.77, 1.36, 1.923], [-11.539, 0.0, 1.923], [-7.693, 0.0, 1.923], [-3.846, 0.0, 1.923], [0.0, 0.0, 1.923], [-11.539, -1.36, 3.846], [-7.693, -1.36, 3.846], [-3.846, -1.36, 3.846], [-3.846, 4.08, 3.846], [-9.616, 2.72, 3.846], [-5.77, 2.72, 3.846], [-1.923, 2.72, 3.846], [-9.616, -2.72, 3.846], [-9.608, 1.36, 5.781], [-5.773, 1.362, 5.759], [-1.923, 1.348, 5.76], [-9.609, -4.08, 5.778], [-3.852, -0.002, 5.774], [-3.838, 5.434, 5.779], [-11.531, -0.001, 5.752], [-7.687, -0.006, 5.76], [-11.53, -1.384, 7.642], [-5.772, 2.732, 7.664], [-7.671, -1.365, 7.678], [-13.458, -2.739, 7.674], [-3.853, -1.355, 7.709], [-3.84, 4.069, 7.706], [-9.602, 2.706, 7.727], [-9.597, -2.727, 7.712], [-11.509, -0.024, 9.532], [-7.644, -0.006, 9.584], [-5.761, 1.42, 9.594], [-1.915, 1.33, 9.589], [-3.881, 0.034, 9.619], [-9.575, 1.301, 9.637], [-9.592, -4.125, 9.623], [-3.827, 5.419, 9.641], [-11.498, -1.42, 11.383], [-7.721, -1.469, 11.404], [-5.707, 2.846, 11.462], [-13.439, -2.702, 11.463], [-3.786, -1.262, 11.579], [-9.71, 2.567, 11.622], [-9.646, -2.835, 11.597], [-3.759, 4.197, 11.691], [-14.263, 0.345, 13.23], [-1.254, 1.236, 13.266], [-11.566, -0.023, 13.335], [-8.288, 2.965, 13.45], [-6.711, -0.836, 13.494], [-5.928, 1.674, 13.563], [-3.747, -0.095, 14.025], [-10.509, 2.022, 14.11], [-9.235, -3.006, 14.122], [-4.96, 4.412, 14.346], [-2.591, 3.609, 14.62], [-8.364, 0.906, 14.832], [-10.229, -0.679, 15.403], [-4.429, 2.064, 15.47], [-12.712, 0.096, 15.479], [-6.825, 2.946, 15.535], [-11.198, -4.612, 15.496], [-2.052, 1.303, 15.576], [-7.796, -1.469, 15.617], [-5.365, -1.906, 15.664], [-6.285, 0.713, 16.641], [-12.087, -2.049, 16.549], [-3.775, -0.227, 16.661], [-9.629, -2.966, 16.644], [-5.064, 4.208, 16.831], [-10.926, 1.502, 16.711], [-8.997, -0.545, 17.606], [-3.209, 2.139, 17.663], [-6.473, -1.576, 17.853], [-12.217, -4.296, 17.784], [-7.756, 2.986, 17.983], [-13.579, 0.232, 17.93], [-8.285, -3.178, 18.89], [-2.493, -0.446, 18.907], [-10.637, -2.537, 18.944], [-4.877, 0.156, 18.952], [-9.679, 1.526, 18.944], [-3.885, 4.227, 19.002], [-13.014, -1.982, 19.004], [-7.242, 0.764, 19.036], [-5.775, 2.756, 19.994], [-11.558, 0.041, 19.929], [-3.318, 1.826, 20.145], [-9.001, -0.848, 20.068], [-0.762, 0.93, 20.245], [-6.482, -1.842, 20.302], [-8.5, 1.529, 21.172], [-14.194, -1.358, 21.231], [-5.967, 0.536, 21.295], [-11.722, -2.218, 21.296], [-3.549, -0.511, 21.228], [-9.219, -3.096, 21.339]]}}, {"contact_face": "(110)", "contact_strains_percent": [1.4, -5.6], "area_angstrom2": 104.6, "formula": "Al50Cu51Si130", "electron_barrier_eV": 0.57, "hole_barrier_eV": 0.55, "interface_energy_J_per_m2": 1.28, "rough_electron_barriers_at_the_semiconductors_upper_and_lower_faces_from_the_field_in_its_middle_eV": [0.51, 0.64], "k_mesh": [4, 2, 1], "largest_force_eV_per_angstrom": 0.076, "relaxation_settled": true, "thickest_mixed_layer_angstrom": 0.0, "contact_atoms": 101, "contact_atoms_over_3.6_angstrom_from_the_semiconductors": 67, "structure_from_the_learned_potential": {"lattice_angstrom": [[3.846, 5.44, 0.0], [-11.539, 10.879, 0.0], [2.014, -4.32, 38.159]], "species": ["Cu", "Al", "Al", "Cu", "Cu", "Al", "Cu", "Cu", "Cu", "Al", "Al", "Al", "Al", "Al", "Al", "Al", "Al", "Al", "Cu", "Al", "Cu", "Al", "Cu", "Cu", "Cu", "Cu", "Si", "Si", "Si", "Si", "Si", "Si", "Si", "Si", "Si", "Si", "Si", "Si", "Si", "Si", "Si", "Si", "Si", "Si", "Si", "Si", "Si", "Si", "Si", "Si", "Si", "Si", "Si", "Si", "Si", "Si", "Si", "Si", "Si", "Si", "Si", "Si", "Si", "Si", "Si", "Si", "Si", "Si", "Si", "Si", "Si", "Si", "Si", "Si", "Si", "Si", "Si", "Si", "Si", "Si", "Si", "Si", "Si", "Si", "Si", "Si", "Si", "Si", "Si", "Si", "Si", "Si", "Si", "Si", "Si", "Si", "Si", "Si", "Si", "Si", "Si", "Si", "Si", "Si", "Si", "Si", "Si", "Si", "Si", "Si", "Si", "Si", "Si", "Si", "Si", "Si", "Si", "Si", "Si", "Si", "Si", "Si", "Si", "Si", "Si", "Si", "Si", "Si", "Si", "Si", "Si", "Si", "Si", "Si", "Si", "Si", "Si", "Si", "Si", "Si", "Si", "Si", "Si", "Si", "Si", "Si", "Si", "Si", "Si", "Si", "Si", "Si", "Si", "Si", "Si", "Si", "Al", "Al", "Al", "Cu", "Cu", "Cu", "Al", "Al", "Cu", "Al", "Cu", "Cu", "Cu", "Cu", "Cu", "Cu", "Cu", "Cu", "Al", "Al", "Al", "Cu", "Cu", "Cu", "Al", "Al", "Al", "Al", "Al", "Al", "Al", "Al", "Al", "Cu", "Cu", "Cu", "Al", "Al", "Al", "Cu", "Cu", "Cu", "Cu", "Cu", "Cu", "Cu", "Cu", "Cu", "Al", "Al", "Al", "Cu", "Cu", "Cu", "Al", "Al", "Al", "Al", "Al", "Al", "Al", "Al", "Al", "Cu", "Cu", "Cu", "Al", "Al", "Al", "Cu", "Cu", "Cu", "Cu", "Cu", "Cu"], "cartesian_positions_angstrom": [[0.638, 5.802, -15.993], [-9.321, 9.002, -15.823], [-0.384, 3.651, -15.803], [-8.327, 11.218, -15.912], [-5.82, 5.649, -15.811], [-2.855, 8.871, -15.602], [-0.769, 1.296, -15.334], [-3.492, 6.613, -15.312], [-5.942, 12.127, -15.28], [-6.464, 9.674, -14.873], [2.294, 4.3, -14.837], [-3.817, 4.232, -14.77], [-4.048, 10.878, -14.083], [-10.589, 10.83, -14.13], [1.002, 7.342, -13.945], [-5.729, 7.202, -13.899], [-1.64, 6.834, -13.768], [-8.442, 12.799, -13.767], [0.192, 5.057, -13.676], [-8.368, 7.922, -13.568], [-8.315, 10.382, -13.584], [0.351, 2.566, -13.466], [-1.977, 9.851, -13.34], [-3.799, 5.932, -12.938], [2.736, 6.015, -12.91], [-6.298, 11.656, -12.871], [-3.828, 9.644, -11.708], [-3.845, 3.999, -11.654], [-7.721, 15.16, -11.647], [-1.994, 8.068, -11.599], [-5.674, 8.174, -11.609], [-1.837, 2.617, -11.594], [-0.01, 4.19, -11.558], [-7.632, 9.578, -11.528], [-9.556, 13.667, -11.493], [-5.872, 13.64, -11.471], [-3.818, 10.932, -9.713], [-3.84, 5.382, -9.683], [-5.713, 6.813, -9.681], [-9.589, 12.244, -9.628], [-1.959, 6.795, -9.614], [0.017, 0.026, -9.61], [-0.011, 5.48, -9.602], [-5.774, 12.249, -9.586], [1.932, 6.798, -9.609], [-7.686, 10.876, -9.572], [-3.834, 9.558, -7.756], [-5.739, 8.163, -7.73], [1.936, 2.733, -7.703], [-3.85, 4.08, -7.709], [-1.933, 8.17, -7.702], [-7.674, 14.968, -7.694], [0.001, 4.083, -7.699], [-1.928, 2.73, -7.692], [-5.762, 13.599, -7.66], [-7.678, 9.5, -7.673], [-5.762, 12.232, -5.756], [-1.928, 6.805, -5.777], [-5.757, 6.811, -5.788], [-9.61, 12.245, -5.777], [1.925, 6.803, -5.772], [-7.687, 10.878, -5.763], [-3.846, 5.437, -5.778], [-3.835, 10.88, -5.79], [-11.536, 10.884, -5.768], [-0.001, 5.445, -5.772], [-7.693, 9.519, -3.846], [-3.846, 4.08, -3.846], [-3.846, 9.519, -3.846], [-7.693, 14.959, -3.846], [0.0, 4.08, -3.846], [-5.77, 13.599, -3.846], [-1.923, 8.159, -3.846], [-5.77, 8.159, -3.846], [-9.616, 13.599, -3.846], [-1.923, 2.72, -3.846], [-5.77, 12.239, -1.923], [-1.923, 6.8, -1.923], [-5.77, 6.8, -1.923], [-9.616, 12.239, -1.923], [1.923, 6.8, -1.923], [-7.693, 10.879, -1.923], [-3.846, 5.44, -1.923], [-3.846, 10.879, -1.923], [-11.539, 10.879, -1.923], [0.0, 5.44, -1.923], [-7.693, 9.519, 0.0], [-3.846, 4.08, 0.0], [-3.846, 9.519, 0.0], [-7.693, 14.959, 0.0], [0.0, 4.08, 0.0], [-5.77, 13.599, 0.0], [-1.923, 8.159, 0.0], [-5.77, 8.159, 0.0], [-9.616, 13.599, 0.0], [-1.923, 2.72, 0.0], [-5.77, 12.239, 1.923], [-1.923, 6.8, 1.923], [-5.77, 6.8, 1.923], [-9.616, 12.239, 1.923], [1.923, 6.8, 1.923], [-7.693, 10.879, 1.923], [-3.846, 5.44, 1.923], [-3.846, 10.879, 1.923], [-11.539, 10.879, 1.923], [0.0, 5.44, 1.923], [-7.693, 9.519, 3.846], [-3.846, 4.08, 3.846], [-3.846, 9.519, 3.846], [-7.693, 14.959, 3.846], [0.0, 4.08, 3.846], [-5.77, 13.599, 3.846], [-1.923, 8.159, 3.846], [-5.77, 8.159, 3.846], [-9.616, 13.599, 3.846], [-1.923, 2.72, 3.846], [-5.76, 12.222, 5.764], [-1.927, 6.795, 5.786], [-5.768, 6.78, 5.759], [-9.618, 12.245, 5.753], [1.9, 6.828, 5.81], [-7.697, 10.88, 5.773], [-3.848, 5.412, 5.832], [-3.841, 10.864, 5.757], [-11.551, 10.917, 5.714], [-0.01, 5.436, 5.788], [-7.668, 14.947, 7.556], [-3.847, 9.47, 7.649], [1.924, 2.766, 7.639], [-5.788, 8.149, 7.663], [-7.696, 9.518, 7.699], [-5.761, 13.584, 7.683], [-0.023, 4.084, 7.733], [-1.921, 8.123, 7.742], [-1.951, 2.721, 7.792], [-3.872, 4.096, 7.842], [-11.479, 10.915, 9.394], [-3.881, 10.849, 9.532], [-9.58, 12.298, 9.542], [-5.835, 6.806, 9.587], [-7.716, 10.904, 9.615], [1.926, 6.695, 9.67], [-5.771, 12.224, 9.618], [-0.024, 5.371, 9.718], [-1.925, 6.792, 9.713], [-3.911, 5.475, 9.836], [-7.551, 14.893, 11.155], [-3.96, 9.416, 11.385], [-6.042, 8.174, 11.477], [-9.45, 13.53, 11.564], [0.108, 3.994, 11.662], [-5.671, 13.527, 11.633], [-7.819, 9.718, 11.648], [-1.992, 8.143, 11.698], [-1.326, 2.129, 11.772], [-4.268, 4.5, 12.048], [-11.009, 11.419, 12.761], [-4.413, 11.47, 12.839], [-1.808, 5.977, 12.922], [-2.492, 3.585, 13.22], [-7.742, 14.393, 13.372], [-5.048, 9.038, 13.437], [-8.176, 12.024, 13.433], [-5.452, 6.655, 13.452], [-2.588, 9.934, 13.714], [0.934, 6.725, 13.812], [-9.035, 9.886, 13.779], [-0.066, 4.564, 13.904], [-5.795, 12.999, 14.062], [-3.092, 7.627, 14.22], [-0.597, 2.175, 14.235], [-3.66, 5.294, 14.581], [-6.249, 10.732, 14.687], [2.727, 5.266, 14.758], [1.766, 3.084, 14.831], [-7.185, 8.535, 14.84], [-0.788, 8.547, 14.905], [-10.279, 11.66, 15.177], [-3.836, 11.702, 15.208], [-1.274, 6.264, 15.331], [-1.796, 3.762, 15.675], [-6.883, 14.619, 15.661], [-4.304, 9.21, 15.709], [0.67, 5.245, 16.215], [-1.872, 10.776, 16.104], [-8.3, 10.745, 16.105], [-0.76, 1.376, 16.621], [-3.292, 6.829, 16.631], [-5.86, 12.268, 16.581], [2.628, 4.309, 17.118], [-3.802, 4.334, 17.075], [-6.36, 9.782, 17.101], [-9.422, 12.923, 17.422], [-0.435, 7.489, 17.514], [-6.846, 7.505, 17.439], [-10.398, 10.746, 17.614], [-1.434, 5.304, 17.69], [-3.979, 10.762, 17.635], [-4.475, 8.42, 18.087], [-7.027, 13.849, 18.041], [-1.93, 2.97, 18.059], [-4.977, 6.078, 18.466], [-7.557, 11.52, 18.443], [1.426, 6.066, 18.505], [-2.123, 9.336, 18.654], [-8.517, 9.331, 18.656], [0.458, 3.88, 18.673], [-2.601, 7.053, 19.093], [-5.178, 12.488, 19.022], [-0.061, 1.614, 19.011], [-3.108, 4.555, 19.522], [-5.654, 10.008, 19.525], [-8.212, 15.438, 19.49], [-0.668, 6.039, 20.009], [-3.212, 11.595, 19.95], [-9.639, 11.566, 19.92], [-2.085, 2.178, 20.438], [-4.613, 7.634, 20.48], [-7.171, 13.066, 20.419], [1.3, 5.124, 20.899], [-5.122, 5.114, 20.852], [-7.687, 10.572, 20.823], [0.782, 2.842, 21.285], [-1.761, 8.259, 21.329], [-8.199, 8.306, 21.332], [-0.219, 0.683, 21.403], [-2.683, 6.06, 21.543], [-5.322, 11.548, 21.482], [-5.865, 9.25, 22.001], [-8.342, 14.689, 21.877], [-3.282, 3.725, 21.922]]}, "structure_relaxed_in_r2scan": {"lattice_angstrom": [[3.846, 5.44, 0.0], [-11.539, 10.879, 0.0], [1.975, -4.336, 38.241]], "species": ["Cu", "Al", "Al", "Cu", "Cu", "Al", "Cu", "Cu", "Cu", "Al", "Al", "Al", "Al", "Al", "Al", "Al", "Al", "Al", "Cu", "Al", "Cu", "Al", "Cu", "Cu", "Cu", "Cu", "Si", "Si", "Si", "Si", "Si", "Si", "Si", "Si", "Si", "Si", "Si", "Si", "Si", "Si", "Si", "Si", "Si", "Si", "Si", "Si", "Si", "Si", "Si", "Si", "Si", "Si", "Si", "Si", "Si", "Si", "Si", "Si", "Si", "Si", "Si", "Si", "Si", "Si", "Si", "Si", "Si", "Si", "Si", "Si", "Si", "Si", "Si", "Si", "Si", "Si", "Si", "Si", "Si", "Si", "Si", "Si", "Si", "Si", "Si", "Si", "Si", "Si", "Si", "Si", "Si", "Si", "Si", "Si", "Si", "Si", "Si", "Si", "Si", "Si", "Si", "Si", "Si", "Si", "Si", "Si", "Si", "Si", "Si", "Si", "Si", "Si", "Si", "Si", "Si", "Si", "Si", "Si", "Si", "Si", "Si", "Si", "Si", "Si", "Si", "Si", "Si", "Si", "Si", "Si", "Si", "Si", "Si", "Si", "Si", "Si", "Si", "Si", "Si", "Si", "Si", "Si", "Si", "Si", "Si", "Si", "Si", "Si", "Si", "Si", "Si", "Si", "Si", "Si", "Si", "Si", "Al", "Al", "Al", "Cu", "Cu", "Cu", "Al", "Al", "Cu", "Al", "Cu", "Cu", "Cu", "Cu", "Cu", "Cu", "Cu", "Cu", "Al", "Al", "Al", "Cu", "Cu", "Cu", "Al", "Al", "Al", "Al", "Al", "Al", "Al", "Al", "Al", "Cu", "Cu", "Cu", "Al", "Al", "Al", "Cu", "Cu", "Cu", "Cu", "Cu", "Cu", "Cu", "Cu", "Cu", "Al", "Al", "Al", "Cu", "Cu", "Cu", "Al", "Al", "Al", "Al", "Al", "Al", "Al", "Al", "Al", "Cu", "Cu", "Cu", "Al", "Al", "Al", "Cu", "Cu", "Cu", "Cu", "Cu", "Cu"], "cartesian_positions_angstrom": [[0.65, 5.803, -16.045], [-9.272, 9.03, -15.812], [-0.366, 3.655, -15.849], [-8.277, 11.239, -15.949], [-5.838, 5.658, -15.847], [-2.822, 8.849, -15.632], [-0.747, 1.294, -15.393], [-3.473, 6.581, -15.339], [-5.898, 12.133, -15.342], [-6.416, 9.677, -14.914], [2.303, 4.31, -14.888], [-3.85, 4.182, -14.856], [-4.027, 10.87, -14.053], [-10.57, 10.83, -14.152], [1.015, 7.316, -14.004], [-5.674, 7.177, -13.913], [-1.65, 6.92, -13.739], [-8.479, 12.799, -13.777], [0.184, 5.05, -13.691], [-8.315, 7.932, -13.553], [-8.276, 10.385, -13.615], [0.377, 2.57, -13.485], [-1.954, 9.757, -13.345], [-3.753, 5.812, -13.018], [2.763, 6.0, -12.955], [-6.314, 11.738, -12.939], [-3.836, 9.618, -11.686], [-3.866, 4.019, -11.558], [-7.738, 15.181, -11.598], [-1.983, 8.075, -11.527], [-5.7, 8.17, -11.615], [-1.875, 2.602, -11.6], [-0.049, 4.164, -11.556], [-7.668, 9.566, -11.529], [-9.574, 13.695, -11.464], [-5.903, 13.647, -11.474], [-3.831, 10.932, -9.711], [-3.857, 5.381, -9.611], [-5.728, 6.815, -9.677], [-9.603, 12.25, -9.614], [-1.974, 6.783, -9.577], [0.001, 0.033, -9.573], [-0.024, 5.466, -9.601], [-5.788, 12.255, -9.582], [1.911, 6.799, -9.602], [-7.696, 10.878, -9.574], [-3.848, 9.557, -7.757], [-5.752, 8.16, -7.731], [1.932, 2.731, -7.691], [-3.863, 4.074, -7.669], [-1.946, 8.167, -7.682], [-7.681, 14.968, -7.675], [-0.009, 4.074, -7.7], [-1.942, 2.725, -7.687], [-5.77, 13.595, -7.656], [-7.688, 9.501, -7.679], [-5.766, 12.23, -5.752], [-1.934, 6.801, -5.766], [-5.766, 6.813, -5.785], [-9.612, 12.244, -5.771], [1.921, 6.799, -5.769], [-7.691, 10.875, -5.766], [-3.856, 5.441, -5.76], [-3.84, 10.877, -5.791], [-11.538, 10.885, -5.759], [-0.007, 5.439, -5.776], [-7.693, 9.519, -3.846], [-3.846, 4.08, -3.846], [-3.846, 9.519, -3.846], [-7.693, 14.959, -3.846], [0.0, 4.08, -3.846], [-5.77, 13.599, -3.846], [-1.923, 8.159, -3.846], [-5.77, 8.159, -3.846], [-9.616, 13.599, -3.846], [-1.923, 2.72, -3.846], [-5.77, 12.239, -1.923], [-1.923, 6.8, -1.923], [-5.77, 6.8, -1.923], [-9.616, 12.239, -1.923], [1.923, 6.8, -1.923], [-7.693, 10.879, -1.923], [-3.846, 5.44, -1.923], [-3.846, 10.879, -1.923], [-11.539, 10.879, -1.923], [0.0, 5.44, -1.923], [-7.693, 9.519, 0.0], [-3.846, 4.08, 0.0], [-3.846, 9.519, 0.0], [-7.693, 14.959, 0.0], [0.0, 4.08, 0.0], [-5.77, 13.599, 0.0], [-1.923, 8.159, 0.0], [-5.77, 8.159, 0.0], [-9.616, 13.599, 0.0], [-1.923, 2.72, 0.0], [-5.77, 12.239, 1.923], [-1.923, 6.8, 1.923], [-5.77, 6.8, 1.923], [-9.616, 12.239, 1.923], [1.923, 6.8, 1.923], [-7.693, 10.879, 1.923], [-3.846, 5.44, 1.923], [-3.846, 10.879, 1.923], [-11.539, 10.879, 1.923], [0.0, 5.44, 1.923], [-7.693, 9.519, 3.846], [-3.846, 4.08, 3.846], [-3.846, 9.519, 3.846], [-7.693, 14.959, 3.846], [0.0, 4.08, 3.846], [-5.77, 13.599, 3.846], [-1.923, 8.159, 3.846], [-5.77, 8.159, 3.846], [-9.616, 13.599, 3.846], [-1.923, 2.72, 3.846], [-5.758, 12.225, 5.758], [-1.919, 6.798, 5.777], [-5.762, 6.783, 5.757], [-9.614, 12.249, 5.755], [1.9, 6.824, 5.804], [-7.695, 10.881, 5.769], [-3.84, 5.417, 5.825], [-3.839, 10.867, 5.753], [-11.548, 10.916, 5.714], [-0.009, 5.432, 5.784], [-7.659, 14.949, 7.559], [-3.839, 9.472, 7.642], [1.93, 2.767, 7.642], [-5.783, 8.152, 7.659], [-7.691, 9.518, 7.688], [-5.754, 13.586, 7.67], [-0.016, 4.085, 7.724], [-1.909, 8.13, 7.72], [-1.942, 2.72, 7.774], [-3.858, 4.1, 7.829], [-11.474, 10.916, 9.397], [-3.863, 10.855, 9.518], [-9.574, 12.297, 9.538], [-5.821, 6.811, 9.579], [-7.71, 10.896, 9.602], [1.933, 6.708, 9.652], [-5.765, 12.213, 9.588], [-0.012, 5.378, 9.699], [-1.913, 6.799, 9.674], [-3.898, 5.477, 9.815], [-7.522, 14.858, 11.134], [-3.944, 9.416, 11.366], [-6.011, 8.21, 11.449], [-9.441, 13.556, 11.543], [0.132, 3.988, 11.625], [-5.644, 13.509, 11.577], [-7.832, 9.691, 11.614], [-1.978, 8.146, 11.647], [-1.286, 2.141, 11.75], [-4.268, 4.486, 12.031], [-11.073, 11.395, 12.796], [-4.474, 11.428, 12.859], [-1.792, 5.99, 12.929], [-2.474, 3.588, 13.204], [-7.738, 14.42, 13.378], [-5.038, 9.032, 13.439], [-8.223, 12.059, 13.481], [-5.479, 6.667, 13.458], [-2.59, 9.934, 13.707], [0.943, 6.745, 13.822], [-9.037, 9.893, 13.758], [-0.049, 4.567, 13.889], [-5.797, 13.018, 14.055], [-3.102, 7.634, 14.249], [-0.601, 2.194, 14.27], [-3.668, 5.304, 14.564], [-6.219, 10.753, 14.697], [2.702, 5.272, 14.768], [1.75, 3.098, 14.837], [-7.183, 8.569, 14.853], [-0.802, 8.555, 14.925], [-10.283, 11.679, 15.179], [-3.829, 11.742, 15.201], [-1.287, 6.268, 15.336], [-1.817, 3.77, 15.674], [-6.877, 14.644, 15.657], [-4.29, 9.243, 15.707], [0.655, 5.234, 16.233], [-1.876, 10.781, 16.105], [-8.296, 10.757, 16.095], [-0.774, 1.366, 16.636], [-3.295, 6.825, 16.65], [-5.852, 12.277, 16.599], [2.629, 4.314, 17.128], [-3.809, 4.33, 17.084], [-6.348, 9.791, 17.111], [-9.446, 12.926, 17.417], [-0.446, 7.486, 17.533], [-6.851, 7.504, 17.433], [-10.383, 10.733, 17.624], [-1.438, 5.291, 17.7], [-3.972, 10.754, 17.644], [-4.482, 8.421, 18.096], [-7.029, 13.846, 18.048], [-1.933, 2.976, 18.081], [-4.98, 6.093, 18.486], [-7.576, 11.533, 18.447], [1.422, 6.086, 18.539], [-2.119, 9.345, 18.669], [-8.49, 9.324, 18.668], [0.474, 3.883, 18.686], [-2.6, 7.068, 19.109], [-5.184, 12.489, 19.033], [-0.063, 1.622, 19.019], [-3.12, 4.57, 19.54], [-5.655, 10.022, 19.549], [-8.223, 15.44, 19.496], [-0.68, 6.034, 20.035], [-3.218, 11.589, 19.987], [-9.652, 11.55, 19.935], [-2.077, 2.176, 20.472], [-4.609, 7.62, 20.505], [-7.174, 13.04, 20.436], [1.288, 5.108, 20.94], [-5.119, 5.105, 20.896], [-7.691, 10.557, 20.854], [0.769, 2.822, 21.308], [-1.788, 8.252, 21.338], [-8.194, 8.292, 21.379], [-0.231, 0.659, 21.394], [-2.655, 6.029, 21.594], [-5.316, 11.533, 21.514], [-5.856, 9.243, 22.038], [-8.346, 14.659, 21.882], [-3.299, 3.699, 21.94]]}}], "notes_on_the_results": {"notes": ["the search could add or remove atoms at the chemical potentials given, as if from a reservoir, and the interface energy includes what that gained; had the two crystals been their only source, with pure elements left over, the same cells would give 1.25 J/m², or less if those elements reacted in turn"]}, "run_times": ["structure search with the learned potential PET-MAD, 6 runs (176 to 254 atoms): 900 to 1,521 s each on 16 vCPUs (AMD EPYC, Intel Xeon).", "r²SCAN relaxation in our DFT code, 4 runs (176 to 254 atoms): 189 to 337 s each on 16 vCPUs (AMD EPYC).", "r²SCAN single point in our DFT code (254 atoms): 1,262 s on 16 vCPUs (AMD EPYC).", "r²SCAN single point in our DFT code, 3 runs (176 to 231 atoms): 100 to 230 s each on 16 vCPUs (AMD EPYC, Intel Xeon)."]}